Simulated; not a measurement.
{"series": "Ions by the loss of X from InMe2X, in the gas", "what_changes": "the ligand X", "about": "These values are gathered from the members' own records, and the series may have further members that aren't given here. A pair of members is compared in the methods that have both. The methods disagree on it if two put it in opposite orders, each by more than any stated margin, and it's otherwise too close to tell if one is within that margin. Signs are counted likewise. A percentage is null where the mean size is within the margin. Agreement between methods doesn't show that they're right.", "quantities": [{"quantity": "the threshold at 0 K of dissociative attachment, with the electron on what is lost, in eV", "methods_and_checks": ["A threshold is the least energy that an electron has to bring for the parts at rest, with no barrier or resonance calculated, and a negative one means that the step gives out energy. Single points in PySCF, in a triple-zeta basis with diffuse functions (quadruple zeta for CCSD(T)), on ωB97X-D3(BJ) structures, with a shared spin–orbit shift and, unless the value is vertical, zero-point energy. A member may never have been made. Each ion has the lowest form that any start reached. Other isomers weren't searched for, and may lie lower. Thresholds of attachment aren't checked against measurements."], "members": [{"member": "e⁻ + InCpMe2 → InMe2 + Cp⁻ (X = Cp)", "ωB97M-V": 0.8, "PBE0-D3(BJ)": 0.79, "r²SCAN-D4": 0.75, "B2GP-PLYP-D3(BJ)": 0.86, "CCSD(T)": 0.85}, {"member": "e⁻ + In(MeCp)Me2 → InMe2 + MeCp⁻ (X = MeCp, methylcyclopentadienyl)", "ωB97M-V": 0.9, "PBE0-D3(BJ)": 0.88, "r²SCAN-D4": 0.83, "B2GP-PLYP-D3(BJ)": 0.97}, {"member": "e⁻ + In(EtCp)Me2 → InMe2 + EtCp⁻ (X = EtCp, ethylcyclopentadienyl)", "ωB97M-V": 0.88, "PBE0-D3(BJ)": 0.86, "r²SCAN-D4": 0.79, "B2GP-PLYP-D3(BJ)": 0.94}, {"member": "e⁻ + In(C5Me5)Me2 → InMe2 + C5Me5⁻ (X = C5Me5, pentamethylcyclopentadienyl)", "ωB97M-V": 1.04, "PBE0-D3(BJ)": 0.98, "r²SCAN-D4": 0.92, "B2GP-PLYP-D3(BJ)": 1.16}, {"member": "e⁻ + In(allyl)Me2 → InMe2 + allyl⁻ (X = allyl, allyl)", "ωB97M-V": 1.61, "PBE0-D3(BJ)": 1.55, "r²SCAN-D4": 1.46, "B2GP-PLYP-D3(BJ)": 1.63, "CCSD(T)": 1.67}, {"member": "e⁻ + InHMe2 → InMe2 + H⁻ (X = H)", "ωB97M-V": 2.29, "PBE0-D3(BJ)": 2.3, "r²SCAN-D4": 2.21, "B2GP-PLYP-D3(BJ)": 2.4, "CCSD(T)": 2.3}, {"member": "e⁻ + InMe3 → InMe2 + CH3⁻ (X = Me)", "ωB97M-V": 2.68, "PBE0-D3(BJ)": 2.67, "r²SCAN-D4": 2.55, "B2GP-PLYP-D3(BJ)": 2.67, "CCSD(T)": 2.66}, {"member": "e⁻ + InMe2Et → InMe2 + C2H5⁻ (X = Et)", "ωB97M-V": 2.73, "PBE0-D3(BJ)": 2.73, "r²SCAN-D4": 2.6, "B2GP-PLYP-D3(BJ)": 2.76, "CCSD(T)": 2.74}, {"member": "e⁻ + InMe2(nPr) → InMe2 + nPr⁻ (X = nPr, propyl)", "ωB97M-V": 2.62, "PBE0-D3(BJ)": 2.58, "r²SCAN-D4": 2.44, "B2GP-PLYP-D3(BJ)": 2.62, "CCSD(T)": 2.6}, {"member": "e⁻ + InMe2(iPr) → InMe2 + iPr⁻ (X = iPr, isopropyl)", "ωB97M-V": 2.58, "PBE0-D3(BJ)": 2.53, "r²SCAN-D4": 2.37, "B2GP-PLYP-D3(BJ)": 2.6, "CCSD(T)": 2.58}, {"member": "e⁻ + InMe2(nBu) → InMe2 + nBu⁻ (X = nBu, butyl)", "ωB97M-V": 2.61, "PBE0-D3(BJ)": 2.58, "r²SCAN-D4": 2.43, "B2GP-PLYP-D3(BJ)": 2.63, "CCSD(T)": 2.59}, {"member": "e⁻ + InMe2(iBu) → InMe2 + iBu⁻ (X = iBu, isobutyl)", "ωB97M-V": 2.55, "PBE0-D3(BJ)": 2.52, "r²SCAN-D4": 2.37, "B2GP-PLYP-D3(BJ)": 2.57, "CCSD(T)": 2.54}, {"member": "e⁻ + InMe2(tBu) → InMe2 + tBu⁻ (X = tBu, tert-butyl)", "ωB97M-V": 2.35, "PBE0-D3(BJ)": 2.26, "r²SCAN-D4": 2.08, "B2GP-PLYP-D3(BJ)": 2.35, "CCSD(T)": 2.31}, {"member": "e⁻ + InMe2(CH2tBu) → InMe2 + CH2tBu⁻ (X = CH2tBu, neopentyl)", "ωB97M-V": 2.53, "PBE0-D3(BJ)": 2.52, "r²SCAN-D4": 2.36, "B2GP-PLYP-D3(BJ)": 2.56}, {"member": "e⁻ + InMe2(CH2SiMe3) → InMe2 + CH2SiMe3⁻ (X = CH2SiMe3, trimethylsilylmethyl)", "ωB97M-V": 1.94, "PBE0-D3(BJ)": 1.94, "r²SCAN-D4": 1.81, "B2GP-PLYP-D3(BJ)": 1.99}, {"member": "e⁻ + InMe2(CH2Ph) → InMe2 + CH2Ph⁻ (X = CH2Ph, benzyl)", "ωB97M-V": 1.4, "PBE0-D3(BJ)": 1.32, "r²SCAN-D4": 1.17, "B2GP-PLYP-D3(BJ)": 1.43}, {"member": "e⁻ + InMe2(CF3) → InMe2 + CF3⁻ (X = CF3, trifluoromethyl)", "ωB97M-V": 1.06, "PBE0-D3(BJ)": 1.13, "r²SCAN-D4": 1.03, "B2GP-PLYP-D3(BJ)": 1.09, "CCSD(T)": 1.08}, {"member": "e⁻ + InMe2(vinyl) → InMe2 + C2H3⁻ (X = vinyl, vinyl)", "ωB97M-V": 2.4, "PBE0-D3(BJ)": 2.42, "r²SCAN-D4": 2.3, "B2GP-PLYP-D3(BJ)": 2.46, "CCSD(T)": 2.44}, {"member": "e⁻ + InMe2Ph → InMe2 + Ph⁻ (X = Ph)", "ωB97M-V": 2.1, "PBE0-D3(BJ)": 2.14, "r²SCAN-D4": 2.01, "B2GP-PLYP-D3(BJ)": 2.19, "CCSD(T)": 2.15}, {"member": "e⁻ + InMe2(SiH3) → InMe2 + SiH3⁻ (X = SiH3, silyl)", "ωB97M-V": 1.26, "PBE0-D3(BJ)": 1.28, "r²SCAN-D4": 1.19, "B2GP-PLYP-D3(BJ)": 1.41, "CCSD(T)": 1.29}, {"member": "e⁻ + InMe2(SiMe3) → InMe2 + SiMe3⁻ (X = SiMe3, trimethylsilyl)", "ωB97M-V": 1.79, "PBE0-D3(BJ)": 1.83, "r²SCAN-D4": 1.72, "B2GP-PLYP-D3(BJ)": 1.88, "CCSD(T)": 1.77}, {"member": "e⁻ + InMe2(SiCl3) → InMe2 + SiCl3⁻ (X = SiCl3, trichlorosilyl)", "ωB97M-V": -0.16, "PBE0-D3(BJ)": -0.06, "r²SCAN-D4": -0.13, "B2GP-PLYP-D3(BJ)": -0.01, "CCSD(T)": -0.07}, {"member": "e⁻ + InMe2(GeH3) → InMe2 + GeH3⁻ (X = GeH3, germyl)", "ωB97M-V": 0.98, "PBE0-D3(BJ)": 1.0, "r²SCAN-D4": 0.89, "B2GP-PLYP-D3(BJ)": 1.15, "CCSD(T)": 1.04}, {"member": "e⁻ + InMe2F → InMe2 + F⁻ (X = F)", "ωB97M-V": 1.89, "PBE0-D3(BJ)": 1.84, "r²SCAN-D4": 1.88, "B2GP-PLYP-D3(BJ)": 1.83, "CCSD(T)": 1.91}, {"member": "e⁻ + InMe2Cl → InMe2 + Cl⁻ (X = Cl)", "ωB97M-V": 0.77, "PBE0-D3(BJ)": 0.76, "r²SCAN-D4": 0.72, "B2GP-PLYP-D3(BJ)": 0.79, "CCSD(T)": 0.8}, {"member": "e⁻ + InMe2Br → InMe2 + Br⁻ (X = Br)", "ωB97M-V": 0.53, "PBE0-D3(BJ)": 0.52, "r²SCAN-D4": 0.47, "B2GP-PLYP-D3(BJ)": 0.58, "CCSD(T)": 0.54}, {"member": "e⁻ + InMe2I → InMe2 + I⁻ (X = I)", "ωB97M-V": 0.21, "PBE0-D3(BJ)": 0.22, "r²SCAN-D4": 0.15, "B2GP-PLYP-D3(BJ)": 0.32, "CCSD(T)": 0.22}, {"member": "e⁻ + InMe2(NCO) → InMe2 + NCO⁻ (X = NCO, isocyanato)", "ωB97M-V": 0.7, "PBE0-D3(BJ)": 0.7, "r²SCAN-D4": 0.67, "B2GP-PLYP-D3(BJ)": 0.71, "CCSD(T)": 0.66}, {"member": "e⁻ + InMe2(NH2) → InMe2 + NH2⁻ (X = NH2, amido)", "ωB97M-V": 2.63, "PBE0-D3(BJ)": 2.6, "r²SCAN-D4": 2.51, "B2GP-PLYP-D3(BJ)": 2.6, "CCSD(T)": 2.59}, {"member": "e⁻ + InMe2(NHMe) → InMe2 + NHMe⁻ (X = NHMe, methylamido)", "ωB97M-V": 2.56, "PBE0-D3(BJ)": 2.52, "r²SCAN-D4": 2.43, "B2GP-PLYP-D3(BJ)": 2.58, "CCSD(T)": 2.58}, {"member": "e⁻ + InMe2(NHtBu) → InMe2 + NHtBu⁻ (X = NHtBu, tert-butylamido)", "ωB97M-V": 2.3, "PBE0-D3(BJ)": 2.25, "r²SCAN-D4": 2.13, "B2GP-PLYP-D3(BJ)": 2.32}, {"member": "e⁻ + InMe2(NMe2) → InMe2 + NMe2⁻ (X = NMe2, dimethylamido)", "ωB97M-V": 2.22, "PBE0-D3(BJ)": 2.14, "r²SCAN-D4": 2.03, "B2GP-PLYP-D3(BJ)": 2.26, "CCSD(T)": 2.29}, {"member": "e⁻ + InMe2(NEtMe) → InMe2 + NEtMe⁻ (X = NEtMe, ethylmethylamido)", "ωB97M-V": 2.1, "PBE0-D3(BJ)": 2.02, "r²SCAN-D4": 1.9, "B2GP-PLYP-D3(BJ)": 2.14, "CCSD(T)": 2.17}, {"member": "e⁻ + InMe2(NEt2) → InMe2 + NEt2⁻ (X = NEt2, diethylamido)", "ωB97M-V": 2.0, "PBE0-D3(BJ)": 1.92, "r²SCAN-D4": 1.78, "B2GP-PLYP-D3(BJ)": 2.05}, {"member": "e⁻ + InMe2(NiPr2) → InMe2 + NiPr2⁻ (X = NiPr2, diisopropylamido)", "ωB97M-V": 1.95, "PBE0-D3(BJ)": 1.87, "r²SCAN-D4": 1.72, "B2GP-PLYP-D3(BJ)": 1.99}, {"member": "e⁻ + InMe2(NC4H8) → InMe2 + NC4H8⁻ (X = NC4H8, pyrrolidino)", "ωB97M-V": 2.15, "PBE0-D3(BJ)": 2.06, "r²SCAN-D4": 1.91, "B2GP-PLYP-D3(BJ)": 2.17, "CCSD(T)": 2.17}, {"member": "e⁻ + InMe2(NSi2H6) → InMe2 + NSi2H6⁻ (X = NSi2H6, disilylamido)", "ωB97M-V": 0.73, "PBE0-D3(BJ)": 0.7, "r²SCAN-D4": 0.57, "B2GP-PLYP-D3(BJ)": 0.87, "CCSD(T)": 0.79}, {"member": "e⁻ + InMe2(OH) → InMe2 + OH⁻ (X = OH, hydroxo)", "ωB97M-V": 2.29, "PBE0-D3(BJ)": 2.25, "r²SCAN-D4": 2.24, "B2GP-PLYP-D3(BJ)": 2.23, "CCSD(T)": 2.27}, {"member": "e⁻ + InMe2(OMe) → InMe2 + OCH3⁻ (X = OMe, methoxo)", "ωB97M-V": 1.89, "PBE0-D3(BJ)": 1.79, "r²SCAN-D4": 1.77, "B2GP-PLYP-D3(BJ)": 1.9, "CCSD(T)": 1.94}, {"member": "e⁻ + InMe2(OiPr) → InMe2 + OiPr⁻ (X = OiPr, isopropoxo)", "ωB97M-V": 1.73, "PBE0-D3(BJ)": 1.64, "r²SCAN-D4": 1.58, "B2GP-PLYP-D3(BJ)": 1.74, "CCSD(T)": 1.78}, {"member": "e⁻ + InMe2(OtBu) → InMe2 + OtBu⁻ (X = OtBu, tert-butoxo)", "ωB97M-V": 1.71, "PBE0-D3(BJ)": 1.62, "r²SCAN-D4": 1.55, "B2GP-PLYP-D3(BJ)": 1.72}, {"member": "e⁻ + InMe2(OCH2CF3) → InMe2 + OCH2CF3⁻ (X = OCH2CF3, 2,2,2-trifluoroethoxo)", "ωB97M-V": 1.26, "PBE0-D3(BJ)": 1.16, "r²SCAN-D4": 1.14, "B2GP-PLYP-D3(BJ)": 1.26}, {"member": "e⁻ + InMe2(OPh) → InMe2 + OPh⁻ (X = OPh, phenoxo)", "ωB97M-V": 0.69, "PBE0-D3(BJ)": 0.59, "r²SCAN-D4": 0.55, "B2GP-PLYP-D3(BJ)": 0.7}, {"member": "e⁻ + InMe2(OSiH3) → InMe2 + SiH3O⁻ (X = OSiH3, siloxo)", "ωB97M-V": 1.12, "PBE0-D3(BJ)": 1.06, "r²SCAN-D4": 1.01, "B2GP-PLYP-D3(BJ)": 1.17, "CCSD(T)": 1.16}, {"member": "e⁻ + InMe2(OSiMe3) → InMe2 + OSiMe3⁻ (X = OSiMe3, trimethylsiloxo)", "ωB97M-V": 1.32, "PBE0-D3(BJ)": 1.29, "r²SCAN-D4": 1.22, "B2GP-PLYP-D3(BJ)": 1.35}, {"member": "e⁻ + InMe2(SH) → InMe2 + SH⁻ (X = SH, sulfanyl)", "ωB97M-V": 1.16, "PBE0-D3(BJ)": 1.17, "r²SCAN-D4": 1.1, "B2GP-PLYP-D3(BJ)": 1.21, "CCSD(T)": 1.17}, {"member": "e⁻ + InMe2(SMe) → InMe2 + SMe⁻ (X = SMe, methanethiolato)", "ωB97M-V": 1.34, "PBE0-D3(BJ)": 1.37, "r²SCAN-D4": 1.3, "B2GP-PLYP-D3(BJ)": 1.4, "CCSD(T)": 1.37}, {"member": "e⁻ + InMe2(StBu) → InMe2 + StBu⁻ (X = StBu, tert-butanethiolato)", "ωB97M-V": 1.18, "PBE0-D3(BJ)": 1.21, "r²SCAN-D4": 1.11, "B2GP-PLYP-D3(BJ)": 1.25}, {"member": "e⁻ + InMe2(O2CH) → InMe2 + O2CH⁻ (X = O2CH, formato)", "ωB97M-V": 1.24, "PBE0-D3(BJ)": 1.13, "r²SCAN-D4": 1.17, "B2GP-PLYP-D3(BJ)": 1.21, "CCSD(T)": 1.28}, {"member": "e⁻ + InMe2(OAc) → InMe2 + OAc⁻ (X = OAc, acetato)", "ωB97M-V": 1.43, "PBE0-D3(BJ)": 1.32, "r²SCAN-D4": 1.36, "B2GP-PLYP-D3(BJ)": 1.4, "CCSD(T)": 1.46}, {"member": "e⁻ + InMe2(acac) → InMe2 + acac⁻ (X = acac, acetylacetonato)", "ωB97M-V": 1.4, "PBE0-D3(BJ)": 1.29, "r²SCAN-D4": 1.3, "B2GP-PLYP-D3(BJ)": 1.43}, {"member": "e⁻ + InMe2(hfac) → InMe2 + hfac⁻ (X = hfac, hexafluoroacetylacetonato)", "ωB97M-V": 0.44, "PBE0-D3(BJ)": 0.35, "r²SCAN-D4": 0.35, "B2GP-PLYP-D3(BJ)": 0.47}, {"member": "e⁻ + InMe2(Me-amd) → InMe2 + Me-amd⁻ (X = Me-amd, N,N'-dimethylacetamidinato)", "ωB97M-V": 1.96, "PBE0-D3(BJ)": 1.91, "r²SCAN-D4": 1.83, "B2GP-PLYP-D3(BJ)": 2.01}, {"member": "e⁻ + InMe2(iPr-amd) → InMe2 + iPr-amd⁻ (X = iPr-amd, N,N'-diisopropylacetamidinato)", "ωB97M-V": 1.87, "PBE0-D3(BJ)": 1.83, "r²SCAN-D4": 1.72, "B2GP-PLYP-D3(BJ)": 1.94}, {"member": "e⁻ + InMe2(dmae) → InMe2 + dmae⁻ (X = dmae, 2-dimethylaminoethoxo)", "ωB97M-V": 2.34, "PBE0-D3(BJ)": 2.2, "r²SCAN-D4": 2.14, "B2GP-PLYP-D3(BJ)": 2.4}, {"member": "e⁻ + InMe2(dmp) → InMe2 + dmp⁻ (X = dmp, 3-dimethylaminopropyl)", "ωB97M-V": 3.25, "PBE0-D3(BJ)": 3.2, "r²SCAN-D4": 3.07, "B2GP-PLYP-D3(BJ)": 3.34, "CCSD(T)": 3.3}], "agreement": {"margin": 0.05, "all methods": {"on_each_member's_sign": {"agree": 55, "disagree": 0, "too_close_to_tell": 1}, "on_each_pair's_order": {"agree": 1424, "disagree": 19, "too_close_to_tell": 97}}, "PBE0-D3(BJ) against ωB97M-V": {"on_each_member's_sign": {"agree": 56, "disagree": 0}, "on_each_pair's_order": {"agree": 1457, "disagree": 3, "too_close_to_tell": 80}, "mean_difference": -0.0366, "mean_absolute_difference_as_percent_of_the_mean_size": 3.0, "mean_absolute_difference_in_changes_between_members_as_percent_of_their_mean_size": 6.6}, "r²SCAN-D4 against ωB97M-V": {"on_each_member's_sign": {"agree": 56, "disagree": 0}, "on_each_pair's_order": {"agree": 1455, "disagree": 5, "too_close_to_tell": 80}, "mean_difference": -0.121, "mean_absolute_difference_as_percent_of_the_mean_size": 7.3, "mean_absolute_difference_in_changes_between_members_as_percent_of_their_mean_size": 8.5}, "B2GP-PLYP-D3(BJ) against ωB97M-V": {"on_each_member's_sign": {"agree": 55, "disagree": 0, "too_close_to_tell": 1}, "on_each_pair's_order": {"agree": 1451, "disagree": 2, "too_close_to_tell": 87}, "mean_difference": 0.042, "mean_absolute_difference_as_percent_of_the_mean_size": 3.0, "mean_absolute_difference_in_changes_between_members_as_percent_of_their_mean_size": 6.2}, "CCSD(T) against ωB97M-V": {"on_each_member's_sign": {"agree": 37, "disagree": 0}, "on_each_pair's_order": {"agree": 632, "disagree": 0, "too_close_to_tell": 34}, "mean_difference": 0.0216, "mean_absolute_difference_as_percent_of_the_mean_size": 2.0, "mean_absolute_difference_in_changes_between_members_as_percent_of_their_mean_size": 4.1}}}, {"quantity": "the threshold at 0 K of dissociative ionisation, in eV", "methods_and_checks": ["A threshold is the least energy that an electron has to bring for the parts at rest, with no barrier or resonance calculated, and a negative one means that the step gives out energy. Single points in PySCF, in a triple-zeta basis with diffuse functions (quadruple zeta for CCSD(T)), on ωB97X-D3(BJ) structures, with a shared spin–orbit shift and, unless the value is vertical, zero-point energy. A member may never have been made. Each ion has the lowest form that any start reached. Other isomers weren't searched for, and may lie lower. The check that follows covers only the members that are marked as within it. On 16 measured thresholds of dissociative ionisation (of halomethanes, three hydrides and three carbonyls), ωB97M-V is off by a mean of 0.25 eV (2.1%), which passes the limit of 3% that was set beforehand, as do its trends."], "members": [{"member": "e⁻ + InCpMe2 → InMe2⁺ + Cp + 2 e⁻ (X = Cp)", "ωB97M-V": 8.4, "PBE0-D3(BJ)": 8.33, "r²SCAN-D4": 8.33, "B2GP-PLYP-D3(BJ)": 8.48, "CCSD(T)": 8.51}, {"member": "e⁻ + In(MeCp)Me2 → InMe2⁺ + MeCp + 2 e⁻ (X = MeCp, methylcyclopentadienyl)", "ωB97M-V": 8.32, "PBE0-D3(BJ)": 8.24, "r²SCAN-D4": 8.23, "B2GP-PLYP-D3(BJ)": 8.41}, {"member": "e⁻ + In(EtCp)Me2 → InMe2⁺ + EtCp + 2 e⁻ (X = EtCp, ethylcyclopentadienyl)", "ωB97M-V": 8.36, "PBE0-D3(BJ)": 8.28, "r²SCAN-D4": 8.26, "B2GP-PLYP-D3(BJ)": 8.46}, {"member": "e⁻ + In(C5Me5)Me2 → InMe2⁺ + C5Me5 + 2 e⁻ (X = C5Me5, pentamethylcyclopentadienyl)", "ωB97M-V": 8.12, "PBE0-D3(BJ)": 7.99, "r²SCAN-D4": 7.97, "B2GP-PLYP-D3(BJ)": 8.26}, {"member": "e⁻ + In(allyl)Me2 → InMe2⁺ + allyl + 2 e⁻ (X = allyl, allyl)", "ωB97M-V": 7.91, "PBE0-D3(BJ)": 7.76, "r²SCAN-D4": 7.69, "B2GP-PLYP-D3(BJ)": 7.88, "CCSD(T)": 7.99}, {"member": "e⁻ + InHMe2 → InMe2⁺ + H + 2 e⁻ (X = H)", "ωB97M-V": 8.87, "PBE0-D3(BJ)": 8.69, "r²SCAN-D4": 8.78, "B2GP-PLYP-D3(BJ)": 8.7, "CCSD(T)": 8.87}, {"member": "e⁻ + InMe3 → InMe2⁺ + CH3 + 2 e⁻ (X = Me)", "ωB97M-V": 8.55, "PBE0-D3(BJ)": 8.41, "r²SCAN-D4": 8.31, "B2GP-PLYP-D3(BJ)": 8.41, "CCSD(T)": 8.57}, {"member": "e⁻ + InMe2Et → InMe2⁺ + C2H5 + 2 e⁻ (X = Et)", "ωB97M-V": 8.31, "PBE0-D3(BJ)": 8.15, "r²SCAN-D4": 8.06, "B2GP-PLYP-D3(BJ)": 8.2, "CCSD(T)": 8.36}, {"member": "e⁻ + InMe2(nPr) → InMe2⁺ + nPr + 2 e⁻ (X = nPr, propyl)", "ωB97M-V": 8.37, "PBE0-D3(BJ)": 8.21, "r²SCAN-D4": 8.12, "B2GP-PLYP-D3(BJ)": 8.27, "CCSD(T)": 8.43}, {"member": "e⁻ + InMe2(iPr) → InMe2⁺ + iPr + 2 e⁻ (X = iPr, isopropyl)", "ωB97M-V": 8.11, "PBE0-D3(BJ)": 7.94, "r²SCAN-D4": 7.85, "B2GP-PLYP-D3(BJ)": 8.04, "CCSD(T)": 8.21}, {"member": "e⁻ + InMe2(nBu) → InMe2⁺ + nBu + 2 e⁻ (X = nBu, butyl)", "ωB97M-V": 8.39, "PBE0-D3(BJ)": 8.23, "r²SCAN-D4": 8.14, "B2GP-PLYP-D3(BJ)": 8.3, "CCSD(T)": 8.45}, {"member": "e⁻ + InMe2(iBu) → InMe2⁺ + iBu + 2 e⁻ (X = iBu, isobutyl)", "ωB97M-V": 8.43, "PBE0-D3(BJ)": 8.26, "r²SCAN-D4": 8.18, "B2GP-PLYP-D3(BJ)": 8.34, "CCSD(T)": 8.49}, {"member": "e⁻ + InMe2(tBu) → InMe2⁺ + tBu + 2 e⁻ (X = tBu, tert-butyl)", "ωB97M-V": 8.02, "PBE0-D3(BJ)": 7.82, "r²SCAN-D4": 7.75, "B2GP-PLYP-D3(BJ)": 7.99, "CCSD(T)": 8.15}, {"member": "e⁻ + InMe2(CH2tBu) → InMe2⁺ + CH2tBu + 2 e⁻ (X = CH2tBu, neopentyl)", "ωB97M-V": 8.47, "PBE0-D3(BJ)": 8.29, "r²SCAN-D4": 8.21, "B2GP-PLYP-D3(BJ)": 8.37}, {"member": "e⁻ + InMe2(CH2SiMe3) → InMe2⁺ + CH2SiMe3 + 2 e⁻ (X = CH2SiMe3, trimethylsilylmethyl)", "ωB97M-V": 8.63, "PBE0-D3(BJ)": 8.47, "r²SCAN-D4": 8.39, "B2GP-PLYP-D3(BJ)": 8.57}, {"member": "e⁻ + InMe2(CH2Ph) → InMe2⁺ + CH2Ph + 2 e⁻ (X = CH2Ph, benzyl)", "note": "In the reference determinant of B2GP-PLYP-D3(BJ), CH2Ph is a mixture of spins (⟨S²⟩ is 0.95, against 0.75 for a pure doublet), which makes B2GP-PLYP-D3(BJ) less sure.", "ωB97M-V": 8.09, "PBE0-D3(BJ)": 7.94, "r²SCAN-D4": 7.86, "B2GP-PLYP-D3(BJ)": 8.19}, {"member": "e⁻ + InMe2(CF3) → InMe2⁺ + CF3 + 2 e⁻ (X = CF3, trifluoromethyl)", "ωB97M-V": 8.71, "PBE0-D3(BJ)": 8.44, "r²SCAN-D4": 8.43, "B2GP-PLYP-D3(BJ)": 8.53, "CCSD(T)": 8.7}, {"member": "e⁻ + InMe2(vinyl) → InMe2⁺ + C2H3 + 2 e⁻ (X = vinyl, vinyl)", "ωB97M-V": 8.91, "PBE0-D3(BJ)": 8.75, "r²SCAN-D4": 8.66, "B2GP-PLYP-D3(BJ)": 8.85, "CCSD(T)": 8.96}, {"member": "e⁻ + InMe2Ph → InMe2⁺ + Ph + 2 e⁻ (X = Ph)", "ωB97M-V": 9.04, "PBE0-D3(BJ)": 8.86, "r²SCAN-D4": 8.76, "B2GP-PLYP-D3(BJ)": 9.04, "CCSD(T)": 9.12}, {"member": "e⁻ + InMe2(SiH3) → InMe2⁺ + SiH3 + 2 e⁻ (X = SiH3, silyl)", "ωB97M-V": 8.53, "PBE0-D3(BJ)": 8.41, "r²SCAN-D4": 8.36, "B2GP-PLYP-D3(BJ)": 8.44, "CCSD(T)": 8.52}, {"member": "e⁻ + InMe2(SiMe3) → InMe2⁺ + SiMe3 + 2 e⁻ (X = SiMe3, trimethylsilyl)", "ωB97M-V": 8.53, "PBE0-D3(BJ)": 8.36, "r²SCAN-D4": 8.3, "B2GP-PLYP-D3(BJ)": 8.44, "CCSD(T)": 8.53}, {"member": "e⁻ + InMe2(SiCl3) → InMe2⁺ + SiCl3 + 2 e⁻ (X = SiCl3, trichlorosilyl)", "ωB97M-V": 8.69, "PBE0-D3(BJ)": 8.54, "r²SCAN-D4": 8.46, "B2GP-PLYP-D3(BJ)": 8.63, "CCSD(T)": 8.7}, {"member": "e⁻ + InMe2(GeH3) → InMe2⁺ + GeH3 + 2 e⁻ (X = GeH3, germyl)", "ωB97M-V": 8.43, "PBE0-D3(BJ)": 8.39, "r²SCAN-D4": 8.37, "B2GP-PLYP-D3(BJ)": 8.46, "CCSD(T)": 8.5}, {"member": "e⁻ + InMe2F → InMe2⁺ + F + 2 e⁻ (X = F)", "ωB97M-V": 11.04, "PBE0-D3(BJ)": 10.87, "r²SCAN-D4": 11.07, "B2GP-PLYP-D3(BJ)": 10.97, "CCSD(T)": 11.11}, {"member": "e⁻ + InMe2Cl → InMe2⁺ + Cl + 2 e⁻ (X = Cl)", "ωB97M-V": 10.17, "PBE0-D3(BJ)": 10.09, "r²SCAN-D4": 10.19, "B2GP-PLYP-D3(BJ)": 10.08, "CCSD(T)": 10.17}, {"member": "e⁻ + InMe2Br → InMe2⁺ + Br + 2 e⁻ (X = Br)", "ωB97M-V": 9.58, "PBE0-D3(BJ)": 9.59, "r²SCAN-D4": 9.7, "B2GP-PLYP-D3(BJ)": 9.6, "CCSD(T)": 9.65}, {"member": "e⁻ + InMe2I → InMe2⁺ + I + 2 e⁻ (X = I)", "ωB97M-V": 8.95, "PBE0-D3(BJ)": 9.0, "r²SCAN-D4": 9.05, "B2GP-PLYP-D3(BJ)": 9.02, "CCSD(T)": 9.01}, {"member": "e⁻ + InMe2(NCO) → InMe2⁺ + NCO + 2 e⁻ (X = NCO, isocyanato)", "ωB97M-V": 9.99, "PBE0-D3(BJ)": 9.92, "r²SCAN-D4": 9.92, "B2GP-PLYP-D3(BJ)": 10.09, "CCSD(T)": 10.1}, {"member": "e⁻ + InMe2(NH2) → InMe2⁺ + NH2 + 2 e⁻ (X = NH2, amido)", "ωB97M-V": 9.12, "PBE0-D3(BJ)": 8.95, "r²SCAN-D4": 8.94, "B2GP-PLYP-D3(BJ)": 9.03, "CCSD(T)": 9.17}, {"member": "e⁻ + InMe2(NHMe) → InMe2⁺ + NHMe + 2 e⁻ (X = NHMe, methylamido)", "ωB97M-V": 8.76, "PBE0-D3(BJ)": 8.6, "r²SCAN-D4": 8.58, "B2GP-PLYP-D3(BJ)": 8.73, "CCSD(T)": 8.87}, {"member": "e⁻ + InMe2(NHtBu) → InMe2⁺ + NHtBu + 2 e⁻ (X = NHtBu, tert-butylamido)", "ωB97M-V": 8.85, "PBE0-D3(BJ)": 8.67, "r²SCAN-D4": 8.65, "B2GP-PLYP-D3(BJ)": 8.83}, {"member": "e⁻ + InMe2(NMe2) → InMe2⁺ + NMe2 + 2 e⁻ (X = NMe2, dimethylamido)", "ωB97M-V": 8.51, "PBE0-D3(BJ)": 8.35, "r²SCAN-D4": 8.32, "B2GP-PLYP-D3(BJ)": 8.51, "CCSD(T)": 8.65}, {"member": "e⁻ + InMe2(NEtMe) → InMe2⁺ + NEtMe + 2 e⁻ (X = NEtMe, ethylmethylamido)", "ωB97M-V": 8.48, "PBE0-D3(BJ)": 8.32, "r²SCAN-D4": 8.3, "B2GP-PLYP-D3(BJ)": 8.5, "CCSD(T)": 8.65}, {"member": "e⁻ + InMe2(NEt2) → InMe2⁺ + NEt2 + 2 e⁻ (X = NEt2, diethylamido)", "ωB97M-V": 8.47, "PBE0-D3(BJ)": 8.3, "r²SCAN-D4": 8.28, "B2GP-PLYP-D3(BJ)": 8.5}, {"member": "e⁻ + InMe2(NiPr2) → InMe2⁺ + NiPr2 + 2 e⁻ (X = NiPr2, diisopropylamido)", "ωB97M-V": 8.5, "PBE0-D3(BJ)": 8.31, "r²SCAN-D4": 8.27, "B2GP-PLYP-D3(BJ)": 8.51}, {"member": "e⁻ + InMe2(NC4H8) → InMe2⁺ + NC4H8 + 2 e⁻ (X = NC4H8, pyrrolidino)", "ωB97M-V": 8.46, "PBE0-D3(BJ)": 8.29, "r²SCAN-D4": 8.26, "B2GP-PLYP-D3(BJ)": 8.49, "CCSD(T)": 8.63}, {"member": "e⁻ + InMe2(NSi2H6) → InMe2⁺ + NSi2H6 + 2 e⁻ (X = NSi2H6, disilylamido)", "ωB97M-V": 9.52, "PBE0-D3(BJ)": 9.36, "r²SCAN-D4": 9.32, "B2GP-PLYP-D3(BJ)": 9.6, "CCSD(T)": 9.68}, {"member": "e⁻ + InMe2(OH) → InMe2⁺ + OH + 2 e⁻ (X = OH, hydroxo)", "ωB97M-V": 9.81, "PBE0-D3(BJ)": 9.64, "r²SCAN-D4": 9.75, "B2GP-PLYP-D3(BJ)": 9.76, "CCSD(T)": 9.9}, {"member": "e⁻ + InMe2(OMe) → InMe2⁺ + OCH3 + 2 e⁻ (X = OMe, methoxo)", "ωB97M-V": 9.17, "PBE0-D3(BJ)": 8.98, "r²SCAN-D4": 9.05, "B2GP-PLYP-D3(BJ)": 9.18, "CCSD(T)": 9.34}, {"member": "e⁻ + InMe2(OiPr) → InMe2⁺ + OiPr + 2 e⁻ (X = OiPr, isopropoxo)", "ωB97M-V": 9.27, "PBE0-D3(BJ)": 9.07, "r²SCAN-D4": 9.14, "B2GP-PLYP-D3(BJ)": 9.3, "CCSD(T)": 9.45}, {"member": "e⁻ + InMe2(OtBu) → InMe2⁺ + OtBu + 2 e⁻ (X = OtBu, tert-butoxo)", "ωB97M-V": 9.3, "PBE0-D3(BJ)": 9.09, "r²SCAN-D4": 9.16, "B2GP-PLYP-D3(BJ)": 9.33}, {"member": "e⁻ + InMe2(OCH2CF3) → InMe2⁺ + OCH2CF3 + 2 e⁻ (X = OCH2CF3, 2,2,2-trifluoroethoxo)", "ωB97M-V": 9.53, "PBE0-D3(BJ)": 9.3, "r²SCAN-D4": 9.4, "B2GP-PLYP-D3(BJ)": 9.54}, {"member": "e⁻ + InMe2(OPh) → InMe2⁺ + OPh + 2 e⁻ (X = OPh, phenoxo)", "note": "In the reference determinant of B2GP-PLYP-D3(BJ), OPh is a mixture of spins (⟨S²⟩ is 0.97, against 0.75 for a pure doublet), which makes B2GP-PLYP-D3(BJ) less sure.", "ωB97M-V": 8.7, "PBE0-D3(BJ)": 8.56, "r²SCAN-D4": 8.61, "B2GP-PLYP-D3(BJ)": 8.89}, {"member": "e⁻ + InMe2(OSiH3) → InMe2⁺ + SiH3O + 2 e⁻ (X = OSiH3, siloxo)", "ωB97M-V": 10.1, "PBE0-D3(BJ)": 9.92, "r²SCAN-D4": 9.99, "B2GP-PLYP-D3(BJ)": 10.16, "CCSD(T)": 10.27}, {"member": "e⁻ + InMe2(OSiMe3) → InMe2⁺ + OSiMe3 + 2 e⁻ (X = OSiMe3, trimethylsiloxo)", "ωB97M-V": 10.03, "PBE0-D3(BJ)": 9.84, "r²SCAN-D4": 9.88, "B2GP-PLYP-D3(BJ)": 10.1}, {"member": "e⁻ + InMe2(SH) → InMe2⁺ + SH + 2 e⁻ (X = SH, sulfanyl)", "ωB97M-V": 9.24, "PBE0-D3(BJ)": 9.17, "r²SCAN-D4": 9.21, "B2GP-PLYP-D3(BJ)": 9.18, "CCSD(T)": 9.27}, {"member": "e⁻ + InMe2(SMe) → InMe2⁺ + SMe + 2 e⁻ (X = SMe, methanethiolato)", "ωB97M-V": 8.95, "PBE0-D3(BJ)": 8.87, "r²SCAN-D4": 8.89, "B2GP-PLYP-D3(BJ)": 8.91, "CCSD(T)": 9.02}, {"member": "e⁻ + InMe2(StBu) → InMe2⁺ + StBu + 2 e⁻ (X = StBu, tert-butanethiolato)", "ωB97M-V": 9.04, "PBE0-D3(BJ)": 8.94, "r²SCAN-D4": 8.96, "B2GP-PLYP-D3(BJ)": 9.01}, {"member": "e⁻ + InMe2(O2CH) → InMe2⁺ + O2CH + 2 e⁻ (X = O2CH, formato)", "ωB97M-V": 10.55, "PBE0-D3(BJ)": 10.27, "r²SCAN-D4": 10.27, "B2GP-PLYP-D3(BJ)": 10.61, "CCSD(T)": 10.71}, {"member": "e⁻ + InMe2(OAc) → InMe2⁺ + OAc + 2 e⁻ (X = OAc, acetato)", "ωB97M-V": 10.47, "PBE0-D3(BJ)": 10.15, "r²SCAN-D4": 10.12, "B2GP-PLYP-D3(BJ)": 10.35, "CCSD(T)": 10.56}, {"member": "e⁻ + InMe2(acac) → InMe2⁺ + acac + 2 e⁻ (X = acac, acetylacetonato)", "ωB97M-V": 9.93, "PBE0-D3(BJ)": 9.79, "r²SCAN-D4": 9.91, "B2GP-PLYP-D3(BJ)": 10.02}, {"member": "e⁻ + InMe2(hfac) → InMe2⁺ + hfac + 2 e⁻ (X = hfac, hexafluoroacetylacetonato)", "ωB97M-V": 10.26, "PBE0-D3(BJ)": 10.15, "r²SCAN-D4": 10.27, "B2GP-PLYP-D3(BJ)": 10.43}, {"member": "e⁻ + InMe2(Me-amd) → InMe2⁺ + Me-amd + 2 e⁻ (X = Me-amd, N,N'-dimethylacetamidinato)", "ωB97M-V": 9.46, "PBE0-D3(BJ)": 9.29, "r²SCAN-D4": 9.29, "B2GP-PLYP-D3(BJ)": 9.57}, {"member": "e⁻ + InMe2(iPr-amd) → InMe2⁺ + iPr-amd + 2 e⁻ (X = iPr-amd, N,N'-diisopropylacetamidinato)", "ωB97M-V": 9.59, "PBE0-D3(BJ)": 9.42, "r²SCAN-D4": 9.41, "B2GP-PLYP-D3(BJ)": 9.71}, {"member": "e⁻ + InMe2(dmae) → InMe2⁺ + dmae + 2 e⁻ (X = dmae, 2-dimethylaminoethoxo)", "ωB97M-V": 9.89, "PBE0-D3(BJ)": 9.57, "r²SCAN-D4": 9.54, "B2GP-PLYP-D3(BJ)": 10.01}, {"member": "e⁻ + InMe2(dmp) → InMe2⁺ + dmp + 2 e⁻ (X = dmp, 3-dimethylaminopropyl)", "ωB97M-V": 9.1, "PBE0-D3(BJ)": 8.89, "r²SCAN-D4": 8.84, "B2GP-PLYP-D3(BJ)": 9.07, "CCSD(T)": 9.22}], "agreement": {"margin": 0.05, "all methods": {"on_each_member's_sign": {"agree": 56, "disagree": 0}, "on_each_pair's_order": {"agree": 1361, "disagree": 47, "too_close_to_tell": 132}}, "PBE0-D3(BJ) against ωB97M-V": {"on_each_member's_sign": {"agree": 56, "disagree": 0}, "on_each_pair's_order": {"agree": 1421, "disagree": 6, "too_close_to_tell": 113}, "mean_difference": -0.155, "mean_absolute_difference_as_percent_of_the_mean_size": 1.7, "mean_absolute_difference_in_changes_between_members_as_percent_of_their_mean_size": 8.5}, "r²SCAN-D4 against ωB97M-V": {"on_each_member's_sign": {"agree": 56, "disagree": 0}, "on_each_pair's_order": {"agree": 1407, "disagree": 18, "too_close_to_tell": 115}, "mean_difference": -0.16, "mean_absolute_difference_as_percent_of_the_mean_size": 1.9, "mean_absolute_difference_in_changes_between_members_as_percent_of_their_mean_size": 14.3}, "B2GP-PLYP-D3(BJ) against ωB97M-V": {"on_each_member's_sign": {"agree": 56, "disagree": 0}, "on_each_pair's_order": {"agree": 1393, "disagree": 17, "too_close_to_tell": 130}, "mean_difference": -0.00232, "mean_absolute_difference_as_percent_of_the_mean_size": 0.8, "mean_absolute_difference_in_changes_between_members_as_percent_of_their_mean_size": 12.2}, "CCSD(T) against ωB97M-V": {"on_each_member's_sign": {"agree": 37, "disagree": 0}, "on_each_pair's_order": {"agree": 614, "disagree": 6, "too_close_to_tell": 46}, "mean_difference": 0.0824, "mean_absolute_difference_as_percent_of_the_mean_size": 0.9, "mean_absolute_difference_in_changes_between_members_as_percent_of_their_mean_size": 7.9}}}, {"quantity": "the threshold at 0 K of dissociative attachment, with the electron on what remains, in eV", "methods_and_checks": ["A threshold is the least energy that an electron has to bring for the parts at rest, with no barrier or resonance calculated, and a negative one means that the step gives out energy. Single points in PySCF, in a triple-zeta basis with diffuse functions (quadruple zeta for CCSD(T)), on ωB97X-D3(BJ) structures, with a shared spin–orbit shift and, unless the value is vertical, zero-point energy. A member may never have been made. Each ion has the lowest form that any start reached. Other isomers weren't searched for, and may lie lower. Thresholds of attachment aren't checked against measurements."], "members": [{"member": "e⁻ + InCpMe2 → InMe2⁻ + Cp (X = Cp)", "ωB97M-V": 1.35, "PBE0-D3(BJ)": 1.36, "r²SCAN-D4": 1.27, "B2GP-PLYP-D3(BJ)": 1.46, "CCSD(T)": 1.34}, {"member": "e⁻ + In(MeCp)Me2 → InMe2⁻ + MeCp (X = MeCp, methylcyclopentadienyl)", "ωB97M-V": 1.27, "PBE0-D3(BJ)": 1.27, "r²SCAN-D4": 1.16, "B2GP-PLYP-D3(BJ)": 1.39}, {"member": "e⁻ + In(EtCp)Me2 → InMe2⁻ + EtCp (X = EtCp, ethylcyclopentadienyl)", "ωB97M-V": 1.31, "PBE0-D3(BJ)": 1.31, "r²SCAN-D4": 1.2, "B2GP-PLYP-D3(BJ)": 1.44}, {"member": "e⁻ + In(C5Me5)Me2 → InMe2⁻ + C5Me5 (X = C5Me5, pentamethylcyclopentadienyl)", "ωB97M-V": 1.07, "PBE0-D3(BJ)": 1.03, "r²SCAN-D4": 0.91, "B2GP-PLYP-D3(BJ)": 1.24}, {"member": "e⁻ + In(allyl)Me2 → InMe2⁻ + allyl (X = allyl, allyl)", "ωB97M-V": 0.86, "PBE0-D3(BJ)": 0.8, "r²SCAN-D4": 0.62, "B2GP-PLYP-D3(BJ)": 0.86, "CCSD(T)": 0.82}, {"member": "e⁻ + InHMe2 → InMe2⁻ + H (X = H)", "ωB97M-V": 1.82, "PBE0-D3(BJ)": 1.73, "r²SCAN-D4": 1.72, "B2GP-PLYP-D3(BJ)": 1.68, "CCSD(T)": 1.7}, {"member": "e⁻ + InMe3 → InMe2⁻ + CH3 (X = Me)", "ωB97M-V": 1.5, "PBE0-D3(BJ)": 1.44, "r²SCAN-D4": 1.25, "B2GP-PLYP-D3(BJ)": 1.39, "CCSD(T)": 1.39}, {"member": "e⁻ + InMe2Et → InMe2⁻ + C2H5 (X = Et)", "ωB97M-V": 1.26, "PBE0-D3(BJ)": 1.19, "r²SCAN-D4": 0.99, "B2GP-PLYP-D3(BJ)": 1.18, "CCSD(T)": 1.19}, {"member": "e⁻ + InMe2(nPr) → InMe2⁻ + nPr (X = nPr, propyl)", "ωB97M-V": 1.32, "PBE0-D3(BJ)": 1.24, "r²SCAN-D4": 1.06, "B2GP-PLYP-D3(BJ)": 1.25, "CCSD(T)": 1.26}, {"member": "e⁻ + InMe2(iPr) → InMe2⁻ + iPr (X = iPr, isopropyl)", "ωB97M-V": 1.06, "PBE0-D3(BJ)": 0.97, "r²SCAN-D4": 0.78, "B2GP-PLYP-D3(BJ)": 1.02, "CCSD(T)": 1.03}, {"member": "e⁻ + InMe2(nBu) → InMe2⁻ + nBu (X = nBu, butyl)", "ωB97M-V": 1.35, "PBE0-D3(BJ)": 1.26, "r²SCAN-D4": 1.08, "B2GP-PLYP-D3(BJ)": 1.29, "CCSD(T)": 1.28}, {"member": "e⁻ + InMe2(iBu) → InMe2⁻ + iBu (X = iBu, isobutyl)", "ωB97M-V": 1.39, "PBE0-D3(BJ)": 1.3, "r²SCAN-D4": 1.11, "B2GP-PLYP-D3(BJ)": 1.32, "CCSD(T)": 1.32}, {"member": "e⁻ + InMe2(tBu) → InMe2⁻ + tBu (X = tBu, tert-butyl)", "ωB97M-V": 0.98, "PBE0-D3(BJ)": 0.86, "r²SCAN-D4": 0.68, "B2GP-PLYP-D3(BJ)": 0.97, "CCSD(T)": 0.98}, {"member": "e⁻ + InMe2(CH2tBu) → InMe2⁻ + CH2tBu (X = CH2tBu, neopentyl)", "ωB97M-V": 1.42, "PBE0-D3(BJ)": 1.33, "r²SCAN-D4": 1.14, "B2GP-PLYP-D3(BJ)": 1.35}, {"member": "e⁻ + InMe2(CH2SiMe3) → InMe2⁻ + CH2SiMe3 (X = CH2SiMe3, trimethylsilylmethyl)", "ωB97M-V": 1.58, "PBE0-D3(BJ)": 1.51, "r²SCAN-D4": 1.33, "B2GP-PLYP-D3(BJ)": 1.55}, {"member": "e⁻ + InMe2(CH2Ph) → InMe2⁻ + CH2Ph (X = CH2Ph, benzyl)", "note": "In the reference determinant of B2GP-PLYP-D3(BJ), CH2Ph is a mixture of spins (⟨S²⟩ is 0.95, against 0.75 for a pure doublet), which makes B2GP-PLYP-D3(BJ) less sure.", "ωB97M-V": 1.04, "PBE0-D3(BJ)": 0.98, "r²SCAN-D4": 0.79, "B2GP-PLYP-D3(BJ)": 1.17}, {"member": "e⁻ + InMe2(CF3) → InMe2⁻ + CF3 (X = CF3, trifluoromethyl)", "ωB97M-V": 1.67, "PBE0-D3(BJ)": 1.47, "r²SCAN-D4": 1.37, "B2GP-PLYP-D3(BJ)": 1.51, "CCSD(T)": 1.53}, {"member": "e⁻ + InMe2(vinyl) → InMe2⁻ + C2H3 (X = vinyl, vinyl)", "ωB97M-V": 1.87, "PBE0-D3(BJ)": 1.79, "r²SCAN-D4": 1.6, "B2GP-PLYP-D3(BJ)": 1.83, "CCSD(T)": 1.79}, {"member": "e⁻ + InMe2Ph → InMe2⁻ + Ph (X = Ph)", "ωB97M-V": 1.99, "PBE0-D3(BJ)": 1.9, "r²SCAN-D4": 1.7, "B2GP-PLYP-D3(BJ)": 2.02, "CCSD(T)": 1.95}, {"member": "e⁻ + InMe2(SiH3) → InMe2⁻ + SiH3 (X = SiH3, silyl)", "ωB97M-V": 1.48, "PBE0-D3(BJ)": 1.44, "r²SCAN-D4": 1.29, "B2GP-PLYP-D3(BJ)": 1.42, "CCSD(T)": 1.34}, {"member": "e⁻ + InMe2(SiMe3) → InMe2⁻ + SiMe3 (X = SiMe3, trimethylsilyl)", "ωB97M-V": 1.48, "PBE0-D3(BJ)": 1.39, "r²SCAN-D4": 1.24, "B2GP-PLYP-D3(BJ)": 1.42, "CCSD(T)": 1.36}, {"member": "e⁻ + InMe2(SiCl3) → InMe2⁻ + SiCl3 (X = SiCl3, trichlorosilyl)", "ωB97M-V": 1.64, "PBE0-D3(BJ)": 1.58, "r²SCAN-D4": 1.39, "B2GP-PLYP-D3(BJ)": 1.61, "CCSD(T)": 1.53}, {"member": "e⁻ + InMe2(GeH3) → InMe2⁻ + GeH3 (X = GeH3, germyl)", "ωB97M-V": 1.38, "PBE0-D3(BJ)": 1.42, "r²SCAN-D4": 1.3, "B2GP-PLYP-D3(BJ)": 1.44, "CCSD(T)": 1.32}, {"member": "e⁻ + InMe2F → InMe2⁻ + F (X = F)", "ωB97M-V": 4.0, "PBE0-D3(BJ)": 3.9, "r²SCAN-D4": 4.0, "B2GP-PLYP-D3(BJ)": 3.95, "CCSD(T)": 3.94}, {"member": "e⁻ + InMe2Cl → InMe2⁻ + Cl (X = Cl)", "ωB97M-V": 3.13, "PBE0-D3(BJ)": 3.12, "r²SCAN-D4": 3.13, "B2GP-PLYP-D3(BJ)": 3.06, "CCSD(T)": 3.0}, {"member": "e⁻ + InMe2Br → InMe2⁻ + Br (X = Br)", "ωB97M-V": 2.53, "PBE0-D3(BJ)": 2.63, "r²SCAN-D4": 2.63, "B2GP-PLYP-D3(BJ)": 2.58, "CCSD(T)": 2.48}, {"member": "e⁻ + InMe2I → InMe2⁻ + I (X = I)", "ωB97M-V": 1.9, "PBE0-D3(BJ)": 2.04, "r²SCAN-D4": 1.98, "B2GP-PLYP-D3(BJ)": 2.0, "CCSD(T)": 1.83}, {"member": "e⁻ + InMe2(NCO) → InMe2⁻ + NCO (X = NCO, isocyanato)", "ωB97M-V": 2.95, "PBE0-D3(BJ)": 2.95, "r²SCAN-D4": 2.85, "B2GP-PLYP-D3(BJ)": 3.07, "CCSD(T)": 2.92}, {"member": "e⁻ + InMe2(NH2) → InMe2⁻ + NH2 (X = NH2, amido)", "ωB97M-V": 2.07, "PBE0-D3(BJ)": 1.98, "r²SCAN-D4": 1.88, "B2GP-PLYP-D3(BJ)": 2.01, "CCSD(T)": 1.99}, {"member": "e⁻ + InMe2(NHMe) → InMe2⁻ + NHMe (X = NHMe, methylamido)", "ωB97M-V": 1.72, "PBE0-D3(BJ)": 1.63, "r²SCAN-D4": 1.51, "B2GP-PLYP-D3(BJ)": 1.71, "CCSD(T)": 1.7}, {"member": "e⁻ + InMe2(NHtBu) → InMe2⁻ + NHtBu (X = NHtBu, tert-butylamido)", "ωB97M-V": 1.8, "PBE0-D3(BJ)": 1.7, "r²SCAN-D4": 1.59, "B2GP-PLYP-D3(BJ)": 1.81}, {"member": "e⁻ + InMe2(NMe2) → InMe2⁻ + NMe2 (X = NMe2, dimethylamido)", "ωB97M-V": 1.46, "PBE0-D3(BJ)": 1.38, "r²SCAN-D4": 1.26, "B2GP-PLYP-D3(BJ)": 1.49, "CCSD(T)": 1.48}, {"member": "e⁻ + InMe2(NEtMe) → InMe2⁻ + NEtMe (X = NEtMe, ethylmethylamido)", "ωB97M-V": 1.44, "PBE0-D3(BJ)": 1.35, "r²SCAN-D4": 1.23, "B2GP-PLYP-D3(BJ)": 1.48, "CCSD(T)": 1.48}, {"member": "e⁻ + InMe2(NEt2) → InMe2⁻ + NEt2 (X = NEt2, diethylamido)", "ωB97M-V": 1.43, "PBE0-D3(BJ)": 1.34, "r²SCAN-D4": 1.21, "B2GP-PLYP-D3(BJ)": 1.48}, {"member": "e⁻ + InMe2(NiPr2) → InMe2⁻ + NiPr2 (X = NiPr2, diisopropylamido)", "ωB97M-V": 1.46, "PBE0-D3(BJ)": 1.35, "r²SCAN-D4": 1.21, "B2GP-PLYP-D3(BJ)": 1.5}, {"member": "e⁻ + InMe2(NC4H8) → InMe2⁻ + NC4H8 (X = NC4H8, pyrrolidino)", "ωB97M-V": 1.42, "PBE0-D3(BJ)": 1.33, "r²SCAN-D4": 1.19, "B2GP-PLYP-D3(BJ)": 1.47, "CCSD(T)": 1.46}, {"member": "e⁻ + InMe2(NSi2H6) → InMe2⁻ + NSi2H6 (X = NSi2H6, disilylamido)", "ωB97M-V": 2.48, "PBE0-D3(BJ)": 2.4, "r²SCAN-D4": 2.26, "B2GP-PLYP-D3(BJ)": 2.58, "CCSD(T)": 2.51}, {"member": "e⁻ + InMe2(OH) → InMe2⁻ + OH (X = OH, hydroxo)", "ωB97M-V": 2.76, "PBE0-D3(BJ)": 2.68, "r²SCAN-D4": 2.68, "B2GP-PLYP-D3(BJ)": 2.74, "CCSD(T)": 2.73}, {"member": "e⁻ + InMe2(OMe) → InMe2⁻ + OCH3 (X = OMe, methoxo)", "ωB97M-V": 2.12, "PBE0-D3(BJ)": 2.01, "r²SCAN-D4": 1.99, "B2GP-PLYP-D3(BJ)": 2.16, "CCSD(T)": 2.16}, {"member": "e⁻ + InMe2(OiPr) → InMe2⁻ + OiPr (X = OiPr, isopropoxo)", "ωB97M-V": 2.22, "PBE0-D3(BJ)": 2.11, "r²SCAN-D4": 2.08, "B2GP-PLYP-D3(BJ)": 2.28, "CCSD(T)": 2.28}, {"member": "e⁻ + InMe2(OtBu) → InMe2⁻ + OtBu (X = OtBu, tert-butoxo)", "ωB97M-V": 2.25, "PBE0-D3(BJ)": 2.13, "r²SCAN-D4": 2.09, "B2GP-PLYP-D3(BJ)": 2.31}, {"member": "e⁻ + InMe2(OCH2CF3) → InMe2⁻ + OCH2CF3 (X = OCH2CF3, 2,2,2-trifluoroethoxo)", "ωB97M-V": 2.49, "PBE0-D3(BJ)": 2.34, "r²SCAN-D4": 2.34, "B2GP-PLYP-D3(BJ)": 2.52}, {"member": "e⁻ + InMe2(OPh) → InMe2⁻ + OPh (X = OPh, phenoxo)", "note": "In the reference determinant of B2GP-PLYP-D3(BJ), OPh is a mixture of spins (⟨S²⟩ is 0.97, against 0.75 for a pure doublet), which makes B2GP-PLYP-D3(BJ) less sure.", "ωB97M-V": 1.65, "PBE0-D3(BJ)": 1.59, "r²SCAN-D4": 1.54, "B2GP-PLYP-D3(BJ)": 1.87}, {"member": "e⁻ + InMe2(OSiH3) → InMe2⁻ + SiH3O (X = OSiH3, siloxo)", "ωB97M-V": 3.05, "PBE0-D3(BJ)": 2.96, "r²SCAN-D4": 2.92, "B2GP-PLYP-D3(BJ)": 3.14, "CCSD(T)": 3.1}, {"member": "e⁻ + InMe2(OSiMe3) → InMe2⁻ + OSiMe3 (X = OSiMe3, trimethylsiloxo)", "ωB97M-V": 2.98, "PBE0-D3(BJ)": 2.87, "r²SCAN-D4": 2.82, "B2GP-PLYP-D3(BJ)": 3.08}, {"member": "e⁻ + InMe2(SH) → InMe2⁻ + SH (X = SH, sulfanyl)", "ωB97M-V": 2.2, "PBE0-D3(BJ)": 2.21, "r²SCAN-D4": 2.14, "B2GP-PLYP-D3(BJ)": 2.16, "CCSD(T)": 2.1}, {"member": "e⁻ + InMe2(SMe) → InMe2⁻ + SMe (X = SMe, methanethiolato)", "ωB97M-V": 1.91, "PBE0-D3(BJ)": 1.9, "r²SCAN-D4": 1.83, "B2GP-PLYP-D3(BJ)": 1.89, "CCSD(T)": 1.85}, {"member": "e⁻ + InMe2(StBu) → InMe2⁻ + StBu (X = StBu, tert-butanethiolato)", "ωB97M-V": 1.99, "PBE0-D3(BJ)": 1.98, "r²SCAN-D4": 1.9, "B2GP-PLYP-D3(BJ)": 1.99}, {"member": "e⁻ + InMe2(O2CH) → InMe2⁻ + O2CH (X = O2CH, formato)", "ωB97M-V": 3.51, "PBE0-D3(BJ)": 3.31, "r²SCAN-D4": 3.2, "B2GP-PLYP-D3(BJ)": 3.59, "CCSD(T)": 3.53}, {"member": "e⁻ + InMe2(OAc) → InMe2⁻ + OAc (X = OAc, acetato)", "ωB97M-V": 3.43, "PBE0-D3(BJ)": 3.18, "r²SCAN-D4": 3.06, "B2GP-PLYP-D3(BJ)": 3.33, "CCSD(T)": 3.39}, {"member": "e⁻ + InMe2(acac) → InMe2⁻ + acac (X = acac, acetylacetonato)", "ωB97M-V": 2.89, "PBE0-D3(BJ)": 2.83, "r²SCAN-D4": 2.84, "B2GP-PLYP-D3(BJ)": 3.0}, {"member": "e⁻ + InMe2(hfac) → InMe2⁻ + hfac (X = hfac, hexafluoroacetylacetonato)", "ωB97M-V": 3.21, "PBE0-D3(BJ)": 3.18, "r²SCAN-D4": 3.2, "B2GP-PLYP-D3(BJ)": 3.41}, {"member": "e⁻ + InMe2(Me-amd) → InMe2⁻ + Me-amd (X = Me-amd, N,N'-dimethylacetamidinato)", "ωB97M-V": 2.41, "PBE0-D3(BJ)": 2.32, "r²SCAN-D4": 2.22, "B2GP-PLYP-D3(BJ)": 2.55}, {"member": "e⁻ + InMe2(iPr-amd) → InMe2⁻ + iPr-amd (X = iPr-amd, N,N'-diisopropylacetamidinato)", "ωB97M-V": 2.54, "PBE0-D3(BJ)": 2.45, "r²SCAN-D4": 2.34, "B2GP-PLYP-D3(BJ)": 2.7}, {"member": "e⁻ + InMe2(dmae) → InMe2⁻ + dmae (X = dmae, 2-dimethylaminoethoxo)", "ωB97M-V": 2.85, "PBE0-D3(BJ)": 2.61, "r²SCAN-D4": 2.47, "B2GP-PLYP-D3(BJ)": 2.99}, {"member": "e⁻ + InMe2(dmp) → InMe2⁻ + dmp (X = dmp, 3-dimethylaminopropyl)", "ωB97M-V": 2.06, "PBE0-D3(BJ)": 1.92, "r²SCAN-D4": 1.77, "B2GP-PLYP-D3(BJ)": 2.05, "CCSD(T)": 2.05}], "agreement": {"margin": 0.05, "all methods": {"on_each_member's_sign": {"agree": 56, "disagree": 0}, "on_each_pair's_order": {"agree": 1356, "disagree": 48, "too_close_to_tell": 136}}, "PBE0-D3(BJ) against ωB97M-V": {"on_each_member's_sign": {"agree": 56, "disagree": 0}, "on_each_pair's_order": {"agree": 1417, "disagree": 8, "too_close_to_tell": 115}, "mean_difference": -0.0741, "mean_absolute_difference_as_percent_of_the_mean_size": 4.3, "mean_absolute_difference_in_changes_between_members_as_percent_of_their_mean_size": 8.6}, "r²SCAN-D4 against ωB97M-V": {"on_each_member's_sign": {"agree": 56, "disagree": 0}, "on_each_pair's_order": {"agree": 1405, "disagree": 21, "too_close_to_tell": 114}, "mean_difference": -0.18, "mean_absolute_difference_as_percent_of_the_mean_size": 9.4, "mean_absolute_difference_in_changes_between_members_as_percent_of_their_mean_size": 14.4}, "B2GP-PLYP-D3(BJ) against ωB97M-V": {"on_each_member's_sign": {"agree": 56, "disagree": 0}, "on_each_pair's_order": {"agree": 1392, "disagree": 15, "too_close_to_tell": 133}, "mean_difference": 0.0243, "mean_absolute_difference_as_percent_of_the_mean_size": 3.8, "mean_absolute_difference_in_changes_between_members_as_percent_of_their_mean_size": 12.3}, "CCSD(T) against ωB97M-V": {"on_each_member's_sign": {"agree": 37, "disagree": 0}, "on_each_pair's_order": {"agree": 613, "disagree": 6, "too_close_to_tell": 47}, "mean_difference": -0.0446, "mean_absolute_difference_as_percent_of_the_mean_size": 3.1, "mean_absolute_difference_in_changes_between_members_as_percent_of_their_mean_size": 7.8}}}]}